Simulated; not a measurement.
{"formula": "ScNi2In2", "space_group": "P4/nmm", "property": "orbital make-up of the electronic states", "method": {"name": "r²SCAN, with Löwdin's projections of the states", "program": "our DFT code", "known_error": "In our tests on 61 crystals, our DFT code and VASP agreed within 0.05 eV on a centre and 1 point on a share nine times in ten, but another choice of orbitals often changes a share by 10 to 60% of itself, and typically moves a centre by 0.1 eV, or by 0.3 for an early metal's d and 0.7 for a metal's p."}, "notes": ["Our DFT code projects the states on free atoms' orbitals, made orthogonal by Löwdin's method, and our own script averages over energy, so counts and shares are approximate.", "A shell's centre is the mean energy of the middle 80% of its filled states, over all its element's atoms, and its marks are the means around their 10% and 90% points. Its count includes its share of the bonds, so a formally empty shell has one too.", "Energies are from the Fermi level, and states are counted down to −12 eV, or −17 for Sc 3d, In 5s and In 5p. A shell may have gaps between its marks, so its centre is a mean and needn't be a level. Weight in a distant band can pull a mark far out, and the centre too.", "Densities of states are of both spins, and are converged to about 5%, except beside narrow peaks and in dips. Those at the Fermi level are averaged over about 0.1 eV, so beside a steep edge they take in its tail.", "The rest of the states lies in shells that aren't named, such as most elements' outer s, or in no orbital, as between the atoms. Most metals' empty p shells aren't projected on, so their neighbours' counts and shares take in part of that weight.", "The d shell of Sc is wide enough to take in part of the neighbours' states, so its weight in the filled states and at the Fermi level can be too high.", "These states are calculated without spin–orbit coupling, which would split In 5p."], "caution": "The crystal's structure or ground state is in some doubt; see the notes after the results.", "structure": {"origin_choice": 2, "cell": {"a": 3.942, "c": 11.649}, "sites": [["Sc", "2c", 0.25, 0.25, 0.2745], ["Ni", "2a", 0.75, 0.25, 0], ["Ni", "2c", 0.25, 0.25, 0.6508], ["In", "2b", 0.75, 0.25, 0.5], ["In", "2c", 0.25, 0.25, 0.8625]], "relaxed_in": "r²SCAN", "starting_structure": "a guess, made by putting other elements into a known structure and scaling its cell"}, "values": {"filled_shells": {"Sc 3d": {"electrons_per_atom": 1.7, "centre_eV": -1.79, "lower_mark_eV": -4.8, "upper_mark_eV": -0.2}, "Ni 3d": {"electrons_per_atom": 8.9, "centre_eV": -1.67, "lower_mark_eV": -2.7, "upper_mark_eV": -0.9}, "In 5s": {"electrons_per_atom": 1.2, "centre_eV": -6.17, "lower_mark_eV": -9.1, "upper_mark_eV": -2.5}, "In 5p": {"electrons_per_atom": 2.5, "centre_eV": -3.11, "lower_mark_eV": -7.1, "upper_mark_eV": -0.7}}, "states_at_the_fermi_level_per_eV_per_atom": 0.56, "mean_states_per_eV_per_atom_in_ranges_from_the_fermi_level": {"−1.5 to 0 eV": 1.19, "−0.3 to 0 eV": 0.53, "0 to 0.3 eV": 0.62, "0 to 1.5 eV": 0.63}, "shares_at_the_fermi_level_percent": {"Ni 3d": 32, "Sc 3d": 30, "In 5p": 29, "In 5s": 3, "the rest": 7}, "states_at_the_fermi_level_per_eV_per_atom_of_its_element": {"Sc 3d": 0.85, "Ni 3d": 0.45, "In 5s": 0.039, "In 5p": 0.4}}, "ground_state": {"method": "r²SCAN", "program": "our DFT code", "energy_above_hull_meV_per_atom": 239, "magnetic_order": "none"}, "notes_on_the_results": {"notes": ["Within 1.5 eV of the Fermi level the density of states, per eV and atom and averaged over about 0.1 eV, is highest (2.46) at the lower end of that range. Within 1.5 eV of the Fermi level it is lowest (0.51) at the upper end of that range.", "The remaining notes are on the crystal's structure and ground state.", "The crystal's relaxation moved far from the starting structure.", "Another structure of this formula, one from Alexandria in space group P-3m1, lies 226 meV per atom below the crystal."]}, "run_times": {"this_property": ["Our DFT code, r²SCAN single point with density of states (10 atoms, 243 k-points, 1,734-point k-mesh for the density of states): 10 s on 16 vCPUs (AMD EPYC)."]}}